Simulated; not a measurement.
{"formula": "In2Te3", "space_group": "Imm2", "property": "relaxed structure and ground state", "method": {"name": "r²SCAN0", "program": "dft", "in_general": "The crystal is relaxed with density functional theory in a plane-wave PAW code, using r²SCAN0, a hybrid of r²SCAN with a quarter of exact exchange, with spin. DFT starts from a learned potential's guess (PET-MAD or PET-OMat) where that lies near the starting structure, and from the starting structure too where the guess goes far. A few collinear magnetic orders are tried wherever a moment survives, and the relaxation keeps the starting symmetry unless such an order lowers it. All this is at 0 K, for perfectly ordered crystals, without zero-point energy, spin–orbit coupling, a Hubbard U or long-range dispersion forces. Here r²SCAN relaxes each crystal first and searches its magnetic orders. r²SCAN0 then relaxes it again on a coarser k-mesh, and its energy is corrected to the usual mesh by the change that r²SCAN shows between the two. In HSE06, where we tested it, that leaves an error of about 2 meV per atom in an insulator, and up to 20 in a metal. Where both functionals give a crystal no moments and a gap of over 0.15 eV, and r²SCAN shows that the coarser mesh displaces its structure, that is corrected in the same way.", "caveats": ["Here k is in the reciprocal axes of the conventional cell. r²SCAN0 is meant for wide gaps. In our tests, those that it put under 5 eV were 0.8 eV too wide on average.", "Spin–orbit coupling, which is left out, may narrow this gap. In our tests on 257 tellurides, pooled over methods from PBE and r²SCAN to hybrids and G₀W₀, it took 0.2 eV off the gap in the median, and up to 0.6.", "The real crystal is zinc blende with a third of its In sites empty, at random or in a large superstructure. This is a small ordered model of it, in Imm2."]}, "structure": {"cell": {"a": 4.394, "b": 13.274, "c": 6.312}, "sites": [["In", "4d", 0, 0.16, 0], ["Te", "2a", 0, 0, 0.2681], ["Te", "4d", 0, 0.3455, 0.2162]], "relaxed_in": "r²SCAN0", "starting_structure": "a calculated one from the Materials Project", "before_relaxation": {"space_group": "Imm2", "cell": {"a": 4.474, "b": 13.414, "c": 6.449}, "sites": [["In", "4d", 0, 0.1613, 0], ["Te", "2a", 0, 0, 0.2669], ["Te", "4d", 0, 0.3476, 0.2166]]}}, "values": {"volume_Å3_per_atom": 36.81, "density_g_per_cm3": 5.53, "formation_energy_eV_per_atom": -0.538, "band_gap_eV": 1.85, "least_direct_gap_eV": 1.91, "magnetic_order": "none"}, "notes_on_the_results": {"notes": ["Relaxed In₂Te₃: space group Imm2, 5 atoms in the primitive cell, 36.81 Å³ per atom, 5.53 g/cm³", "Neighbours: In has 4 Te (1 at 2.72, 1 at 2.82 and 2 at 2.84 Å) [InTe₄ tetrahedron, angles 102 to 112°]. Te1 has 2 In at 2.72 Å (103° apart). Te2 has 3 In (1 at 2.82 and 2 at 2.84 Å).", "Formation energy: −0.538 eV per atom, from tetragonal In (space group I4/mmm) and trigonal Te (space group P3_121).", "Magnetism: no moments.", "r²SCAN had relaxed the crystal to 37.35 Å³ per atom.", "Band gap (r²SCAN0): 1.85 eV, indirect, from the zone-boundary point k = (0, 1, 0) to Γ. The least direct gap is 1.91 eV, at Γ. Spin–orbit coupling, which is left out, may narrow this gap. In our tests on 257 tellurides, pooled over methods from PBE and r²SCAN to hybrids and G₀W₀, it took 0.2 eV off the gap in the median, and up to 0.6. On this structure r²SCAN's gap is 0.64 eV, and its least direct gap is 0.71 eV. Here k is in the reciprocal axes of the conventional cell. r²SCAN0 is meant for wide gaps. In our tests, those that it put under 5 eV were 0.8 eV too wide on average."]}, "run_times": {"this_calculation": ["The learned potential PET-MAD, first guess at the structure, which DFT may not use (5 atoms): 16 s on 4 vCPUs (AMD EPYC).", "r²SCAN single point, 3 runs (5 atoms): from 4 s (48 k-points) to 19 s (48 k-points, spin-polarised) on 4 vCPUs, summing to 32 s.", "r²SCAN relaxation, 2 runs (5 atoms): 25 s (192 k-points, 2 steps) and 60 s (120 k-points, 7 steps) on 4 vCPUs (Intel Xeon).", "r²SCAN0 relaxation (5 atoms, 48 k-points, 5 steps): 2.7 min on 16 vCPUs (Intel Xeon).", "r²SCAN single point with band energies, 2 runs (5 atoms, 135 k-points): 25 s (bands at 110 k-points) and 27 s (bands at 8 k-points) on 4 vCPUs.", "r²SCAN0 single point (5 atoms, 72 k-points): 37 s on 16 vCPUs (Intel Xeon).", "r²SCAN0 single point with band energies (5 atoms, 72 k-points, bands at 2 k-points): 43 s on 16 vCPUs (AMD EPYC).", "Together these used 77 vCPU-minutes."]}}